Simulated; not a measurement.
{"formula": "La4IrPd", "space_group": "P2_1/m", "property": "orbital make-up of the electronic states", "method": {"name": "r²SCAN, with Löwdin's projections of the states", "program": "our DFT code", "known_error": "In our tests on 61 crystals, our DFT code and VASP agreed within 0.05 eV on a centre and 1 point on a share nine times in ten, but another choice of orbitals often changes a share by 10 to 60% of itself, and typically moves a centre by 0.1 eV, or by 0.3 for an early metal's d and 0.7 for a metal's p."}, "notes": ["Our DFT code projects the states on free atoms' orbitals, made orthogonal by Löwdin's method, and our own script averages over energy, so counts and shares are approximate.", "A shell's centre is the mean energy of the middle 80% of its filled states, over all its element's atoms, and its marks are the means around their 10% and 90% points. Its count includes its share of the bonds, so a formally empty shell has one too.", "Energies are from the Fermi level, and states are counted down to −12 eV, or −17 for La 5d. A shell may have gaps between its marks, so its centre is a mean and needn't be a level. Weight in a distant band can pull a mark far out, and the centre too.", "Densities of states are of both spins, and are converged to about 5%, except beside narrow peaks and in dips. Those at the Fermi level are averaged over about 0.1 eV, so beside a steep edge they take in its tail.", "The rest of the states lies in shells that aren't named, such as most elements' outer s, or in no orbital, as between the atoms. Most metals' empty p shells aren't projected on, so their neighbours' counts and shares take in part of that weight.", "The d shell of La is wide enough to take in part of the neighbours' states, so its weight in the filled states and at the Fermi level can be too high.", "The f shell of La is empty in the free atom, so its count is mixed in from other states, and its weight in the filled states and at the Fermi level depends much on the projection.", "These states are calculated without spin–orbit coupling, which would split Ir 5d."], "values": {"filled_shells": {"La 5d": {"electrons_per_atom": 2.2, "centre_eV": -1.73, "lower_mark_eV": -3.6, "upper_mark_eV": -0.2}, "La 4f": {"electrons_per_atom": 0.2, "centre_eV": -1.88, "lower_mark_eV": -3.4, "upper_mark_eV": -0.2}, "Ir 5d": {"electrons_per_atom": 7.9, "centre_eV": -2.73, "lower_mark_eV": -3.3, "upper_mark_eV": -2.2}, "Pd 4d": {"electrons_per_atom": 9.2, "centre_eV": -3.42, "lower_mark_eV": -3.8, "upper_mark_eV": -2.9}}, "states_at_the_fermi_level_per_eV_per_atom": 1.03, "mean_states_per_eV_per_atom_in_ranges_from_the_fermi_level": {"−1.5 to 0 eV": 0.76, "−0.3 to 0 eV": 0.96, "0 to 0.3 eV": 1.1, "0 to 1.5 eV": 1.26}, "shares_at_the_fermi_level_percent": {"La 5d": 73, "La 4f": 7, "Ir 5d": 4, "Pd 4d": 2, "the rest": 14}, "states_at_the_fermi_level_per_eV_per_atom_of_its_element": {"La 5d": 1.13, "La 4f": 0.11, "Ir 5d": 0.24, "Pd 4d": 0.14}}, "structure": {"cell": {"a": 6.607, "b": 7.081, "c": 8.05, "beta": 107.97}, "sites": [["La", "2e", 0.0593, 0.25, 0.3954], ["La", "2e", 0.0622, 0.25, 0.8836], ["La", "4f", 0.4949, 0.0022, 0.2607], ["Ir", "2e", 0.7459, 0.25, 0.5617], ["Pd", "2e", 0.7297, 0.25, 0.0573]], "relaxed_in": "r²SCAN", "starting_structure": "a calculated one from the Alexandria database"}, "ground_state": {"method": "r²SCAN", "program": "our DFT code", "energy_above_hull_meV_per_atom": 35, "magnetic_order": "none"}, "notes_on_the_results": {"notes": ["Within 1.5 eV of the Fermi level the density of states, per eV and atom and averaged over about 0.1 eV, is highest (2.11) at the upper end of that range. Within 1.5 eV of the Fermi level it is lowest (0.23) at the lower end of that range."]}, "run_times": {"this_property": ["Our DFT code, r²SCAN single point with density of states (12 atoms, 150 k-points, 990-point k-mesh for the density of states): 90 s on 16 vCPUs (AMD EPYC)."]}}